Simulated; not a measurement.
{"formula": "Fr3Cu2Cl8", "space_group": "C2/m", "property": "magnetic ground state among collinear orders", "method": {"name": "r²SCAN+rVV10", "program": "dft", "known_error": "On oxides and halides that come out as metals without a U in our tests, it told rightly whether a magnet has a net moment or is an antiferromagnet in 25 of 44, and gave moments to 32 of 38 that have no magnetic order."}, "notes": ["The moments are spins alone, and a site's is that within a sphere whose radius is about 0.4 of its atom's shortest bond.", "A label such as Cl2 counts that element's sites, in the structure's order.", "The values with spin–orbit coupling rest on a further run, with no atom moved and the spins started along c. All the others leave it out.", "Nearly all the compounds of Fr from which the hull is built are copies of like elements' compounds, so a missing competing phase is likelier than usual.", "r²SCAN binds monovalent Cu in halides too weakly against divalent Cu and the metal, by 0.3 to 0.5 eV for each Cu atom in our tests against measurement. So it makes the real CuCl, CuBr and CuI unstable, and halides with less Cu too stable.", "Without a U, r²SCAN+rVV10 can turn an insulating oxide or halide with moments into a metal.", "r²SCAN+rVV10 can give a metal moments that are too large, or that the real one lacks, and can choose the wrong order."], "caution": "Some of these results are doubtful; see the notes after them.", "structure": {"cell": {"a": 12.199, "b": 7.056, "c": 10.792, "beta": 118.06}, "sites": [["Fr", "2a", 0, 0, 0], ["Fr", "4i", 0.2146, 0, 0.6237], ["Cu", "4i", 0.3931, 0, 0.216], ["Cl", "4i", 0.2854, 0, 0.3317], ["Cl", "4i", 0.3393, 0, 0.9922], ["Cl", "8j", 0.0049, 0.2365, 0.2954]], "relaxed_in": "r²SCAN+rVV10", "starting_structure": "a guess, made by putting other elements into another crystal's structure, with its cell estimated from like compounds, by learned potentials and a fit to DFT's volumes"}, "values": {"magnetic_order": "antiferromagnetic", "kind_of_order_is_decided_in_this_method": false, "net_moment_μB_per_formula_unit": 0.0, "site_moments_μB": {"Cu": [0.69, -0.69], "Cl2": [0.12, -0.12], "Cl3": [0.16, -0.16], "Cl1": [0.11, -0.11]}, "with_spin_orbit": {"sizes_of_spin_moments_μB": {"Cu": 0.69, "Cl": 0.13}}, "without_it_on_the_same_k_points": {"sizes_of_spin_moments_μB": {"Cu": 0.69, "Cl": 0.14}}, "list_of_orders_from_another_structure_or_filling": [{"order": "parallel spins", "energy_meV_per_magnetic_atom": 0}, {"order": "spins opposed in none of the Cu–Cu pairs at 5.67 Å and all at 5.75 Å", "energy_meV_per_magnetic_atom": 0.3}, {"order": "spins opposed in all of the Cu–Cu pairs at 5.67 Å and all at 5.75 Å", "energy_meV_per_magnetic_atom": 0.5}, {"order": "spins opposed in all of the Cu–Cu pairs at 5.67 Å and none at 5.75 Å", "energy_meV_per_magnetic_atom": 0.6}, {"order": "the ground state's order (spins opposed in 1/3 of the Cu–Cu pairs at 5.67 Å and all at 5.75 Å)", "energy_meV_per_magnetic_atom": 22}]}, "ground_state": {"method": "r²SCAN+rVV10", "program": "dft", "energy_above_hull_meV_per_atom": 58}, "notes_on_the_results": {"notes": ["By their coarse meshes of k-points, the list's energies can be several meV off.", "The runs in the list of orders had another structure, spin state or filling of the orbitals than the ground state, so their energies don't measure the coupling of its spins.", "The crystal's relaxation began in space group R-3m with 13 atoms in the primitive cell, and didn't keep that symmetry.", "The magnetic order is undecided, since the lowest states are too close to rank with confidence. One of them has a net moment of 3.0 μB per formula unit, and the values are for another. Spins are opposed in all of the Cu–Cu pairs at 5.42 Å and in none at 5.57 Å. The spins form alternating (011) layers, 2.8 Å apart.", "This is the lowest state found from 12 collinear starts. The list's distances and energies, per Cu, are from rougher runs with fewer k-points, on the structure to which parallel spins first relaxed. With the two compared states relaxed and with the full k-points, this state lies 3.9 meV per Cu below parallel spins. The list leaves out further states, from +8.1 up.", "This order ends lower than in the list, after a relaxation that strains the crystal by up to 6.1% and shifts atoms by up to 0.28 Å.", "Parallel spins gain 51 meV per Cu on leaving the crystal's symmetry, under which the electrons share a degenerate level's orbitals equally. That comes from filling some of those orbitals rather than others, together with the distortion, and mostly from the filling if the atoms hardly move. The comparison of the orders allows for it."]}}